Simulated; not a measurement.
{"formula": "RbCdPuS3", "space_group": "P2_1/m", "property": "orbital make-up of the electronic states", "method": {"name": "r²SCAN+rVV10, with Löwdin's projections of the states", "program": "our DFT code", "known_error": "In our tests on 61 crystals, our DFT code and VASP agreed within 0.05 eV on a centre and 1 point on a share nine times in ten, but another choice of orbitals often changes a share by 10 to 60% of itself, and typically moves a centre by 0.1 eV, or by 0.3 for an early metal's d and 0.7 for a metal's p."}, "notes": ["Our DFT code projects the states on free atoms' orbitals, made orthogonal by Löwdin's method, and our own script averages over energy, so counts and shares are approximate.", "A shell's centre is the mean energy of the middle 80% of its filled states, over all its element's atoms, and its marks are the means around their 10% and 90% points. Its count includes its share of the bonds, so a formally empty shell has one too.", "In our tests against measurement (in arXiv:1505.05245 and arXiv:2007.11150), r²SCAN put the d states of Zn and Cd 1.6 to 3.2 eV too high.", "Energies are from the valence-band top, and states are counted down to −12 eV, or −17 for Rb 4p, Cd 4d, Pu 6d and S 3p. A shell may have gaps between its marks, so its centre is a mean and needn't be a level. Weight in a distant band can pull a mark far out, and the centre too.", "In reality the 5f states of Pu are much changed by spin–orbit coupling and by correlation, which are left out, so their figures are only a rough guide.", "The shares of the highest filled and the lowest empty state are means over any states that are degenerate with them. Those within 0.3 eV can differ, since a flatter band nearby can outweigh that state.", "The rest of the states lies in shells that aren't named, such as most elements' outer s, or in no orbital, as between the atoms. Most metals' empty p shells aren't projected on, so their neighbours' counts and shares take in part of that weight.", "The d shell of Pu is wide enough to take in part of the neighbours' states, so its weight in the filled states can be too high.", "These states are calculated without spin–orbit coupling, which would split Rb 4p.", "The remaining notes are on the crystal's structure and ground state.", "A partly filled 5f shell has several states in r²SCAN, and a calculation can end in one that is up to 0.1 eV per atom above the lowest, with another gap and another ranking of the magnetic orders.", "r²SCAN puts the filled 5f levels of plutonium too high and the empty ones too low, so the real gap may be much wider than r²SCAN's.", "r²SCAN+rVV10 can choose the wrong magnetic order, or give one to a crystal that really has none."], "caution": "The crystal's structure or ground state is in some doubt; see the notes after the results.", "structure": {"cell": {"a": 8.76, "b": 4.228, "c": 9.751, "beta": 106.38}, "sites": [["Rb", "2e", 0.2126, 0.25, 0.2377], ["Cd", "2e", 0.0893, 0.25, 0.6116], ["Pu", "2e", 0.6715, 0.25, 0.1383], ["S", "2e", 0.1154, 0.25, 0.8707], ["S", "2e", 0.5324, 0.25, 0.8491], ["S", "2e", 0.7865, 0.25, 0.46]], "relaxed_in": "r²SCAN+rVV10", "starting_structure": "a calculated one from the Alexandria database"}, "values": {"filled_shells": {"Rb 4p": {"electrons_per_atom": 6.0, "centre_eV": -11.57, "lower_mark_eV": -11.8, "upper_mark_eV": -11.5}, "Cd 4d": {"electrons_per_atom": 10.0, "centre_eV": -9.46, "lower_mark_eV": -9.8, "upper_mark_eV": -9.1}, "Pu 6d": {"electrons_per_atom": 2.1, "centre_eV": null, "lower_mark_eV": null, "upper_mark_eV": -2.5}, "Pu 5f": {"electrons_per_atom": 5.3, "centre_eV": -0.84, "lower_mark_eV": -2.3, "upper_mark_eV": -0.3}, "S 3p": {"electrons_per_atom": 4.8, "centre_eV": -3.04, "lower_mark_eV": -4.7, "upper_mark_eV": -2.1}}, "shares_within_0.3_eV_of_the_valence_band_top_percent": {"Pu 5f": 89, "S 3p": 8, "Pu 6d": 1, "the rest": 1}, "shares_within_0.3_eV_of_the_conduction_band_bottom_percent": {"Pu 5f": 91, "S 3p": 5, "Pu 6d": 2, "the rest": 2}, "shares_of_the_highest_filled_state_percent": {"Pu 5f": 57, "S 3p": 39, "Pu 6d": 2, "the rest": 2}, "shares_of_the_lowest_empty_state_percent": {"Pu 5f": 97, "S 3p": 1, "Pu 6d": 1, "the rest": 2}, "other_spins_edge_below_the_valence_band_top_eV": 1.82, "other_spins_edge_above_the_conduction_band_bottom_eV": 0.53, "top_and_bottom_have_opposite_spins": false}, "ground_state": {"method": "r²SCAN+rVV10", "program": "our DFT code", "energy_above_hull_meV_per_atom": 62, "magnetic_order": "ferromagnetic", "kind_of_order_is_decided_in_this_method": false}, "notes_on_the_results": {"notes": ["Part of Pu 6d lies far down, among the s bands, which pull its lower mark down to −13.0 eV, and can pull its centre too, which comes out at −5.17 eV, so neither is given as a value.", "The highest energy at which Rb 4p holds most of the states is −11.38 eV, and the next band begins 1.50 eV above that.", "The remaining notes are on the crystal's structure and ground state.", "The ground state's moments on plutonium are the spins alone, without the orbital moments that spin–orbit coupling brings. The real moments on plutonium, and their order, may be quite different, or they may vanish.", "The magnetic order is undecided, since the lowest states are too close to rank with confidence."]}, "run_times": {"this_property": ["Our DFT code, r²SCAN+rVV10 single point with density of states (12 atoms, 84 k-points, 546-point k-mesh for the density of states, spin-polarised): 2.6 min on 16 vCPUs (Intel Xeon)."]}}